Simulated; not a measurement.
{"film": "amorphous InGaZnO₄ of low density (5.53 g/cm³)", "defect": "one added H", "method": "Plane-wave PAW DFT in VASP 6.6.1, with the potentials In_d, Ga_d_GW, Zn, O and H, at 450 eV, in a periodic amorphous cell of about 72 metal atoms, made self-consistent at the one k-point (¼, ¼, ¼). Each run begins with a rough one in PBEsol, which in a charged cell gives a BRMIX warning, as it starts from neutral atoms. Every run is a single point at a structure that r²SCAN relaxed in our DFT code, in a cell that a learned potential had quenched. A defect's structure is a minimum from a search about one site. It needn't be the lowest there, nor its charge the stable one. The cell has one defect for about 100 O, and a uniform background cancels any charge. Its O are matched to the perfect film's by the least movement, which also names any vacant site, and a distance from the defect is from the nearest of that site and its H. r²SCAN and LAK are meta-GGAs, and HSE06 is a screened hybrid. A shift is a core electron's binding energy, as XPS sees it, less its element's mean in the perfect cell. An initial-state shift has no hole, and is that of the depth of r²SCAN's 1s level, for the metals too. A shift with the hole comes from the cost in total energy of taking an electron from one atom's O 1s, In 3d, Ga 2p or Zn 2p shell and out of the cell, while the valence electrons relax, without spin, and the atoms and the other core electrons are held. That cost less the 1s level's depth is set against its mean over eight O, or two atoms of that metal, drawn at random from the perfect cell, and the difference is added to the initial-state shift. A defect's cell is aligned with the perfect one on the levels of the half of the atoms that lie furthest from the defect. The atoms described are any hydroxyl's O, the nearest metal to any H on metal and, where electrons are trapped, the nearby metal or pair of metals whose spheres gain most s electrons in r²SCAN. Beside an H, those must also match the metals that hold the electrons in our DFT code. If that leaves no O or no metal, the most changed one is added, which is that within 4 Å whose 1s level the defect moves most, up or down. In, Ga and Zn count as bonded to O within 2.65, 2.35 and 2.5 Å, and to H within 2.45, 2.2 and 2.25, and H to O within 1.3.", "film's_making": "The film is modelled by 8 cubic, periodic and stoichiometric cells of 168 atoms, with no surface and no hydrogen of their own. A learned potential cooled each from a melt, at 10 K/ps from 1,900 to 700 K, in a swollen box that it then released, which left it less dense, with wider voids. r²SCAN relaxed the cells to zero pressure, though a cube keeps a shear stress of about 1 GPa, and aged them: it put a vacancy (neutral, and +2) or a proton at each O, or a hydride beside each metal atom, relaxed, undid that and relaxed again, and kept any form that was over 0.04 eV lower with no O–O or metal–metal bond. A wider search can still find lower ones. A sputtered or ALD film isn't made so, and its structure may differ.", "known_errors": "An initial-state shift can have the wrong sign beside a defect: in our first 450 or so defects, r²SCAN's hole added 0.4 to 1.0 eV at a hydroxyl, and took 0.3 to 1.0 eV from a metal with trapped electrons, 0.2 ± 0.1 from a hydride's metal and 0.1 ± 0.2 from an O beside a vacancy. Beside a charged defect that was alone, with no free carriers, the shifts would be roughly 0.2 eV higher for each positive charge and lower for each negative one, which can be 100% of them, and that isn't added. The few drawn atoms leave the zero of the shifts with a hole unsure by about 0.04 eV, or 8% of a shift of 0.5 eV. In five defects' cells, a cutoff of 600 eV or four k-points moved r²SCAN's shifts by at most 0.01 eV, or 2% of their mean size. Between gases, such shifts were within about 5% of those of PySCF with all electrons, though each metal had only two or three gases. No larger cell was tried, and no second code has repeated a film.", "lab_check": "Against hydroxyls' measured O 1s shifts in eight crystalline hydroxides and oxyhydroxides, r²SCAN's were 14% (0.16 eV) off on average, mostly too small, which passes our bar of 25%. LAK's and HSE06's were 12% off. In amorphous InGaZnO₄, ZnGa₂O₄ and ZnAl₂O₄, seven separations of O 1s from a metal's line, less the same in that metal's own oxide, were 92% (0.23 eV) off in r²SCAN, which misses that bar, though the sources themselves scatter by 0.1 to 0.3 eV. The shifts of metal–metal bonds in GaSe and InSe had the right sign and were 33% too small, but are too few for a test. No shift at a vacancy or a hydride was checked.", "series": "XPS shifts: added H atoms in amorphous InGaZnO₄ of low density (5.53 g/cm³)", "cell": {"name": "cell 1, site 158", "atoms_with_no_defect": "In24 Ga24 Zn24 O96", "side_Å": 13.11, "film's_density_g/cm³": 5.53}, "charge": "−1", "hydrogen_is": "a hydroxyl", "atoms_within_4_Å_of_the_defect_or_described_below,_by_their_numbers_in_this_cell,_xyz_in_Å": "H 168: 0.00 0.00 0.00; O 125: -0.74 0.09 -0.62; O 158: 1.26 -1.17 0.89; In 11: -1.88 -1.68 -0.46; In 20: -0.07 -0.15 -2.74; In 17: 2.09 -1.67 -1.24; Ga 38: 0.42 -2.40 1.97; O 157: -2.98 -0.67 1.14; In 23: 2.94 -0.09 1.55; O 136: -1.20 -2.93 1.19; O 160: 2.19 2.43 -0.93; O 108: -2.15 -0.92 -2.70; O 156: 0.25 1.95 -3.09; O 100: 3.65 -0.21 -0.45; O 122: 2.52 2.04 1.80; Ga 33: 1.74 3.25 0.66; O 132: -0.53 -1.73 3.43", "about_this_form": ["Its H is bonded as at charge +1, and metals nearby trap the two further electrons. Except in Ga-rich films with no In, such forms nearly always lie over their site's form at +1 in HSE06, even with the Fermi level at the conduction edge."], "atoms": [{"line": "O 1s of atom 125", "is": "a hydroxyl's O", "neighbours_(and_how_many_O_each_metal_has)": "In at 2.10 Å (6 O), In at 2.23 Å (4 O); H at 0.974 Å", "from_the_defect_Å": 0.97, "in_the_perfect_film": "In at 2.09 Å (5 O), In at 2.10 Å (6 O), In at 2.17 Å (6 O)", "moved_from_there_Å": 1.71, "initial-state_shift_in_r²SCAN_eV": -0.14, "of_which_the_change_from_the_perfect_film_eV": 0.11, "shift_with_the_hole_eV": {"r²SCAN": 0.38, "LAK": 0.47, "HSE06": 0.37}}, {"line": "In 3d of atom 17", "is": "a metal with a share of the trapped electrons", "neighbours": "O at 2.22, 2.28, 2.34, 2.40 and 2.43 Å; nearest metal In at 3.03 Å", "from_the_defect_Å": 2.95, "in_the_perfect_film": "O at 2.10, 2.19, 2.20, 2.25, 2.27 and 2.38 Å; nearest metal Ga at 2.98 Å", "moved_from_there_Å": 0.22, "s_electrons_gained_in_r²SCAN": 0.15, "initial-state_shift_in_r²SCAN_eV": 0.27, "of_which_the_change_from_the_perfect_film_eV": 0.25, "shift_with_the_hole_eV": {"r²SCAN": -0.39, "LAK": -0.37, "HSE06": -0.48}}, {"line": "In 3d of atom 20", "is": "a metal with a share of the trapped electrons", "neighbours": "O at 2.16, 2.22, 2.23 and 2.26 Å; nearest metal Zn at 2.95 Å", "from_the_defect_Å": 2.74, "in_the_perfect_film": "O at 2.09, 2.09, 2.12, 2.13 and 2.29 Å; nearest metal Zn at 3.00 Å", "moved_from_there_Å": 0.68, "s_electrons_gained_in_r²SCAN": 0.07, "initial-state_shift_in_r²SCAN_eV": 0.27, "of_which_the_change_from_the_perfect_film_eV": 0.09, "shift_with_the_hole_eV": {"r²SCAN": -0.33, "LAK": -0.35, "HSE06": -0.39}}], "other_atoms_within_4_Å": {"columns": "the atom (and its neighbours), its distance from the defect in Å, its initial-state shift in r²SCAN, and the change in that from the perfect film, in eV", "rows": ["O 158 (In2Ga) 1.94 -0.15 0.26", "In 11 (6 O) 2.56 -0.32 -0.24", "Ga 38 (4 O) 3.13 0.05 0.14", "O 157 (In2Ga) 3.26 -0.43 -0.35", "In 23 (5 O) 3.33 -0.22 0.04", "O 136 (In3Ga) 3.39 0.15 0.06", "O 160 (InGaZn) 3.40 -0.06 -0.02", "O 108 (In4) 3.57 -0.04 -0.20", "O 156 (In2Zn2) 3.66 -0.28 -0.20", "O 100 (In3Zn) 3.69 -0.12 -0.06", "O 122 (InGa2Zn) 3.71 0.31 -0.04", "Ga 33 (4 O) 3.74 0.09 0.01", "O 132 (InGa2) 3.88 0.07 -0.02"]}, "initial-state_shifts_in_r²SCAN_of_the_cell's_95_O_other_than_a_hydroxyl's": {"mean_change_from_the_perfect_film_of_the_9_within_4_Å_eV": -0.06, "greatest_eV": {"here": 1.06, "at_the_same_sites_in_the_perfect_film": 1.17}, "number_over_+0.8_eV": {"here": 2, "at_the_same_sites_in_the_perfect_film": 2}}, "rough_addition_to_the_shifts_beside_the_defect_if_it_were_alone,_with_no_background_or_free_carriers,_as_a_point_charge_in_the_film's_calculated_static_permittivity_eV": -0.23, "mean_seconds_for_one_hole_on_16_vCPUs,_with_the_last_two_starting_from_r²SCAN's_orbitals": {"the start in PBEsol": 248, "r²SCAN": 386, "LAK": 511, "HSE06": 2728}, "run_times": ["r²SCAN ground state, with core levels and field gradients, in VASP, 2 runs (168 to 169 atoms): 554 to 1,008 s each on 16 vCPUs (AMD EPYC, Intel Xeon).", "single points with a core hole in r²SCAN, then LAK, then HSE06, in VASP, 3 runs (169 atoms): 3,609 to 4,120 s each on 16 vCPUs (AMD EPYC, Intel Xeon).", "LAK ground state, with core levels and field gradients, in VASP (169 atoms): 521 s on 16 vCPUs (AMD EPYC).", "HSE06 ground state, with core levels and field gradients, in VASP (169 atoms): 2,786 s on 16 vCPUs (Intel Xeon)."]}